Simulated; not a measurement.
{"film": "amorphous In–Ga–Zn oxide (In:Ga:Zn = 2:1:3)", "defect": "an added O₂ molecule", "series": "O₂ molecules in amorphous In–Ga–Zn oxide (In:Ga:Zn = 2:1:3), from site to site", "method": "Plane-wave PAW DFT in our DFT code, at the one k-point (¼, ¼, ¼) and at the film's own fixed lattice. r²SCAN found the structures, with the middle of a smooth cutoff at 330 eV in the searches and then at 540 eV. HSE06, DD-PBE0 and HISS are single points at those structures, at 510 eV. DD-PBE0 has 1/ε∞ = 0.26 of exact exchange, by the film's calculated ε∞, and HISS is a double range-separated hybrid. An even number of electrons was relaxed without spin, and then tested for a lower magnetic state in r²SCAN, but not in the hybrids. \"HSE06, relaxed\" is no single point, but has each structure converged again in HSE06. At each charge DFT relaxed starting structures about the site. Where a first round of those gave a form of the wanted sort, with an even number of electrons, a learned potential proposed more. The lowest form of that sort was taken, which needn't be the lowest in the cell. Where hops were searched, it then settled, step by step, into any lower minimum that it reaches with its charge kept, either over less than 0.2 eV or, if that minimum is no hop away, by a way no higher than its lowest hop. The film wasn't annealed about it. The two added O stay bonded: as a molecule at 0, a superoxide at −1 and a peroxide at −2. Unlike other even forms, the molecule was relaxed with spin, as a triplet, and has to keep at least 1.4 of its spin of 2 on its own atoms. Two separate added O may lie lower, and so may the charge −4, as two oxide ions. The first starts lay within about 3.5 Å of the chosen O, and were followed wherever they relaxed to. No dispersion correction was added, which would lower a molecule's energy in the film. Its turning and rattling are treated as harmonic vibrations, which is crude in a wide void. A formation energy has the Fermi level at the same method's conduction edge, counts O from ½O₂ at rest, and has Kumagai and Oba's correction for a charge's images. A level (q/q′) is the Fermi level at which those charges' lowest forms tie. Unless they say otherwise, levels are counted from the same method's conduction edge in the perfect cell, with its atoms at rest, so a positive one is in the band. The valence edge is that cell's highest filled level, and a level under it means that the holes would rather be in the band. Two charges' forms may lie at different places, and what is calculated from both then includes the energy of that move. The edges are from a 2×2×2 mesh through Γ. Electrons that spread over more than a quarter of the atoms are the band's, and give no value. Atoms' charges and spins, lengths and harmonic wavenumbers are r²SCAN's, the last with all but the defect's own atoms held. A free energy adds the ideal gases, those atoms' modes and an O₂'s spin states, less the chosen O's three modes for each O of the film that those atoms include or replace, and no other change in the film's vibrations or edges. To see whether the glass itself had relaxed, each of r²SCAN's forms was undone and relaxed, which can miss a gain. A form one hop away wasn't, and may include one. It's the end of a hop that was recorded, and others may end lower. In, Ga and Zn count as bonded to O, F or N within 2.65, 2.35 and 2.5 Å, and to Cl within 0.35 more. Two anions are bonded within 2.1 Å, or 2.3 with Cl. A metal's count of O leaves out an added O₂. Its bond to O is broken or made if it passes that length by 0.15 Å on both sides. Coordinates are in Å from the middle of the defect's anions, or from the O that has most of a lone hole, as are a form's distances to the chosen site and to other forms. The film's change leaves out any atom that is added or taken out, with its bonds.", "film's_making": "The film is modelled by 7 cubic, periodic and stoichiometric cells of 162 atoms, with no surface and no hydrogen of their own. A learned potential cooled each from a melt, at 10 K/ps from 1,900 to 700 K, at no pressure. 3 more of this film's cells were dropped for beginning to crystallise. r²SCAN relaxed the cells to zero pressure, though a cube keeps a shear stress of about 1 GPa, and aged them: it put a vacancy (neutral, and +2) or a proton at each O, or a hydride beside each metal atom, relaxed, undid that and relaxed again, and kept any form that was over 0.04 eV lower with no O–O or metal–metal bond. A wider search can still find lower ones. A sputtered or ALD film isn't made so, and its structure may differ.", "known_errors": "At 30 sites of ten such defects in three compositions, r²SCAN's search was repeated with up to twice the starts and other random shakes. Of their 55 forms, 51 kept their energy within 0.05 eV. The other four differed by 0.3 to 0.5 eV (20 to 35% of r²SCAN's mean gap), two each way, so a search can miss a lower form. In cells four times as large, relaxed again in r²SCAN at the lower cutoff and with no new search, 55 formation energies moved by 0.13 eV, and 39 levels by 0.12 (root mean squares; both about 9% of that gap). Those of charged added O, of two holes and of two trapped electrons moved by up to 0.5. At the same structures, 16 r²SCAN levels differed in VASP by 0.04 eV, and 47 formation energies by 0.08 (root mean squares; 3 and 6% of that gap). From each method's conduction edge, 27 two-electron levels of added O, and of N, F or Cl in an O's place, lay on average 0.60 eV higher in r²SCAN than in the RPA with G₀W₀'s edge, and 0.42 higher in HSE06 (20 and 14% of G₀W₀'s gap). DD-PBE0's and HISS's differed from the RPA's by 2 and 4% of it (root mean squares).", "lab_check": "No energy or level of this defect in an amorphous film was compared with a measurement, so those and their trends with composition are unchecked. We found no sound measured energy of a peroxide of In, Ga or Zn. In crystals, the enthalpies of making Li₂O₂, SrO₂ and BaO₂ from their metals' oxides and O₂ were compared with measured ones, at 298 K and with r²SCAN's harmonic modes. HSE06's were too high by 0.29 eV for each added O (a root mean square; 49% of their size), which misses our bar of 0.2 eV, DD-PBE0's by 49%, HISS's by 41% and r²SCAN's by 27%. HSE06's changes between metals were off by 17% of the measured changes, within our bar of 50%. HSE06's gap of amorphous InGaZnO₄ is 21% under measured ones, and DD-PBE0's and HISS's are 8 to 9% over.", "cell": {"atoms": "In24 Ga12 Zn36 O90", "side_Å": 12.56, "film's_density_g/cm³": 6.06}, "site": "cell 6, site 131, an O that was chosen beside its cell's widest void", "cell's_gap_eV": {"r²SCAN": 1.0, "HSE06": 2.11, "DD-PBE0": 2.89, "HISS": 3.0, "HSE06, relaxed": 2.18}, "calculated_static_permittivity_in_the_correction": 14.4, "charges": [{"charge": "0", "starting_structures": "37, of which 6 shared their charge with a band, or had another spin on the molecule", "it_is": "a triplet O₂ molecule", "bonds": ["O–O at 1.243 Å"], "its_anions": [{"atom": "O", "its_metals_(and_how_many_O_each_has)": "Zn at 2.36 Å (4 O), Zn at 2.43 Å (4 O)", "Bader_charge_e": -0.25, "spin": 0.67}, {"atom": "O", "its_metals_(and_how_many_O_each_has)": "Zn at 2.20 Å (5 O)", "Bader_charge_e": -0.16, "spin": 0.78}], "from_the_chosen_site_Å": 2.73, "film's_change": {"furthest_move": "Zn by 0.40 Å", "bonds_broken": "1 Zn–O"}, "atoms_within_3.5_Å_xyz": "O 0.56 -0.27 0.03; O -0.56 0.27 -0.03; O 0.27 2.29 -0.86; O -0.27 -1.62 -1.86; Zn -1.99 -0.67 -1.41; Zn 1.95 1.61 -0.30; O 1.56 1.29 1.75; Ga -0.02 -2.71 -0.29; Zn 1.36 -0.61 2.31; O -1.56 0.44 2.23; O 0.26 -2.21 1.73; Zn -1.65 -1.50 1.79; O -1.92 -2.31 0.02; In -0.26 2.14 2.13; In 1.88 -1.09 -2.16; O 2.99 0.10 -0.84; Zn 0.03 1.74 -2.67; O -3.10 0.72 -0.56; Ga -2.91 1.21 1.21; O -1.64 0.79 -2.86; O 1.88 -2.77 -0.84", "its_own_atoms'_wavenumbers_cm⁻¹": [1321, 326, 298, 264, 242, 179], "formation_energy_eV": {"r²SCAN": 1.84, "HSE06": 2.62, "DD-PBE0": 2.62, "HISS": 2.69, "HSE06, relaxed": 2.56}, "to_add_for_a_free_energy_eV": {"against": "0.2 bar of O₂", "100 °C": 0.71, "250 °C": 0.97}}, {"charge": "−1", "starting_structures": "15, of which 2 shared their charge with a band, or had another spin on the molecule", "it_is": "a superoxide ion", "bonds": ["O–O at 1.332 Å"], "its_anions": [{"atom": "O", "its_metals_(and_how_many_O_each_has)": "Zn at 2.17 Å (4 O), In at 2.35 Å (5 O)", "Bader_charge_e": -0.47, "spin": 0.36}, {"atom": "O", "its_metals_(and_how_many_O_each_has)": "Zn at 2.12 Å (4 O), Zn at 2.13 Å (5 O)", "Bader_charge_e": -0.39, "spin": 0.46}], "from_the_chosen_site_Å": 3.01, "film's_change": {"furthest_move": "O by 2.01 Å", "move_over_0.5_Å": "7 O, 2 Zn, 1 In and 1 Ga", "bonds_broken": "3 In–O and 4 Zn–O", "bonds_made": "3 In–O, 1 Ga–O and 3 Zn–O"}, "atoms_within_3.5_Å_xyz": "O 0.45 0.10 -0.48; O -0.45 -0.10 0.48; Zn -2.13 1.20 0.44; O 1.16 1.16 1.86; Zn 0.19 -0.70 2.42; Zn -0.28 0.88 -2.37; O -2.09 0.72 -1.50; In 1.76 -1.62 -1.41; O -0.19 -2.21 -1.90; Zn 2.75 0.65 0.93; Zn -2.16 -1.22 -1.78; O -0.79 -2.49 1.68; Ga 0.78 2.91 0.95; O 1.78 0.23 -2.66; Zn -0.83 -3.12 -0.21; O -1.18 2.89 1.12; O 2.46 2.45 -0.03; O 3.39 -0.83 -0.13", "its_own_atoms'_wavenumbers_cm⁻¹": [1096, 434, 292, 284, 226, 201], "formation_energy_eV": {"r²SCAN": 1.18, "HSE06": 1.46, "DD-PBE0": 1.1, "HISS": 0.89, "HSE06, relaxed": 1.42}, "of_which_the_images'_correction_in_r²SCAN_eV": 0.09, "to_add_for_a_free_energy_eV": {"against": "0.2 bar of O₂"}}, {"charge": "−2", "starting_structures": "40", "it_is": "a peroxide ion", "bonds": ["O–O at 1.483 Å"], "its_anions": [{"atom": "O", "its_metals_(and_how_many_O_each_has)": "Ga at 1.97 Å (4 O), Zn at 2.10 Å (4 O), Zn at 2.35 Å (4 O)", "Bader_charge_e": -0.73}, {"atom": "O", "its_metals_(and_how_many_O_each_has)": "Zn at 2.09 Å (4 O), Zn at 2.17 Å (4 O), In at 2.55 Å (5 O)", "Bader_charge_e": -0.69}], "from_the_chosen_site_Å": 3.0, "film's_change": {"furthest_move": "O by 2.59 Å", "move_over_0.5_Å": "7 O, 3 Zn and 1 In", "bonds_broken": "3 In–O and 6 Zn–O", "bonds_made": "4 In–O and 6 Zn–O"}, "atoms_within_3.5_Å_xyz": "O -0.34 0.60 -0.26; O 0.34 -0.60 0.26; Ga 0.31 2.29 0.53; Zn 2.27 -0.20 0.95; Zn -2.38 0.63 0.24; Zn -0.17 -1.38 2.22; Zn -0.67 0.23 -2.56; O 2.10 1.67 -0.03; O -2.44 0.06 -1.68; In 1.38 -2.23 -1.41; O 1.32 -0.39 -2.67; O -1.62 2.43 1.11; O 1.78 -1.68 2.13; O -0.29 0.54 3.20; Zn 2.39 1.11 -1.97; O -0.54 -2.79 -2.01; O 3.10 -1.54 -0.32", "its_own_atoms'_wavenumbers_cm⁻¹": [854, 482, 351, 326, 272, 240], "formation_energy_eV": {"r²SCAN": 0.34, "HSE06": 0.37, "DD-PBE0": -0.34, "HISS": -0.68, "HSE06, relaxed": 0.31}, "of_which_the_images'_correction_in_r²SCAN_eV": 0.31, "to_add_for_a_free_energy_eV": {"against": "0.2 bar of O₂"}}], "between_the_charges'_forms_in_r²SCAN_Å": {"0 and −1": 5.0, "0 and −2": 4.8, "−1 and −2": 0.8}, "levels_from_the_conduction_edge_eV": {"(0/−2)": {"r²SCAN": -0.75, "HSE06": -1.12, "DD-PBE0": -1.48, "HISS": -1.68, "HSE06, relaxed": -1.12}, "(0/−1)": {"r²SCAN": -0.66, "HSE06": -1.15, "DD-PBE0": -1.52, "HISS": -1.8, "HSE06, relaxed": -1.14}, "(−1/−2)": {"r²SCAN": -0.84, "HSE06": -1.09, "DD-PBE0": -1.44, "HISS": -1.57, "HSE06, relaxed": -1.1}}, "correlation_energy_U,_the_second_electron's_level_less_the_first's_eV": {"r²SCAN": -0.18, "HSE06": 0.06, "DD-PBE0": 0.08, "HISS": 0.23, "HSE06, relaxed": 0.04}, "stablest_of_these_charges_at_the_conduction_edge,_before_any_hop": {"r²SCAN": "−2", "HSE06": "−2", "DD-PBE0": "−2", "HISS": "−2", "HSE06, relaxed": "−2"}, "those_methods_agree_on_it": true, "notes": ["At charge −2, the film doesn't go back once the defect is undone, but in r²SCAN stays 0.10 eV over where it began."], "note_on_the_runs": "A run of rough relaxations has up to four, with the time of all and the steps of the longest.", "run_times": ["rough r²SCAN relaxations of a search, in our DFT code, 11 runs (162 to 164 atoms): 36 to 1,321 s each on 8 vCPUs (AMD EPYC, Intel Xeon).", "rough r²SCAN relaxations of a search, in our DFT code, 32 runs (162 to 164 atoms): 51 to 2,789 s each on 4 vCPUs (AMD EPYC, Intel Xeon).", "relaxations with a learned potential, and not DFT, 2 runs (164 atoms): 6 to 7 s each on one shared H100.", "r²SCAN relaxation and single point, in our DFT code (164 atoms): 480 s on 16 vCPUs (AMD EPYC).", "single points in HSE06, DD-PBE0, HISS, with the search for lower states, in our DFT code, 3 runs (164 atoms): 43 to 370 s each on one H100.", "HSE06 relaxation and single point, in our DFT code, 3 runs (164 atoms): 23 to 145 s each on one H100.", "r²SCAN force constants by finite differences, in our DFT code, 4 runs (162 to 164 atoms): 533 to 1,391 s each on 8 vCPUs (Intel Xeon).", "r²SCAN relaxation and single point, in our DFT code, 5 runs (162 to 164 atoms): 141 to 1,078 s each on 8 vCPUs (AMD EPYC, Intel Xeon).", "the molecule O₂ in each method, in our DFT code (2 atoms): 46 s on one H200.", "single points in HSE06, DD-PBE0, HISS, with the search for lower states, in our DFT code (162 atoms): 43 s on one H200.", "HSE06 relaxation and single point, in our DFT code (162 atoms): 19 s on one H200.", "single points in r²SCAN, HSE06, DD-PBE0, HISS, with the search for lower states, in our DFT code (162 atoms): 98 s on one H200.", "single points in HSE06, with the search for lower states, in our DFT code (162 atoms): 36 s on one H200."]}